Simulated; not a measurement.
{"step": "CH3OH* → CH2OH* + H*", "face": "CoAl(110)", "about": "Part of a network of reactions for the thermal atomic layer deposition of CoAl on itself. The slab was cut from the crystal at rev-vdW-DF2's lattice (a = 2.839 Å), and is 6.2 Å thick, with its lowest 50% of atoms held and Al and Co outermost. It's the face that NiAl and RhAl have lowest in rev-vdW-DF2, and its surface energy is 5% above that of CoAl's own lowest, (210), at the middle of the film's range of chemical potentials. In rev-vdW-DF2's tests of this slab with Cl, CO and an adatom, a finer k-mesh than the energies' moved an energy of adsorption by up to 0.02 eV (0.8%), a wider cell (where the site was the same) by 0.006 eV (0.3%), and more held layers by 0.04 eV (1.9%), where the percentages are of those energies' mean size. The clean slab has no moment in rev-vdW-DF2, but r²SCAN+rVV10 has a magnetic state that is 41 meV an atom lower, which isn't used.", "method": "Plane-wave PAW DFT in our DFT code. rev-vdW-DF2 made the structures and vibrations, from starts that learned potentials proposed, and r²SCAN+rVV10, optB88-vdW and RPBE are single points on those structures. optB88-vdW is close kin to rev-vdW-DF2, so their agreement shows little, and RPBE has no dispersion, so it binds large fragments too weakly. A star marks what is adsorbed. Each fragment is alone in its cell on a clean face, where a film that grows is crowded and rough. Energies are electronic, with no zero-point energy unless they say so. The slab is Al32Co32, with its lowest 32 atoms held, in a cell of 0.91 nm² by 22.5 Å, with a dipole correction. Its k-mesh is 2×2 shifted for structures and 3×3 shifted for energies, which are extrapolated from a Gaussian smearing of 0.2 eV. Each energy had a search for lower electronic states. rev-vdW-DF2's also tested for a magnet, and the other methods have spin only where it found one. Wavenumbers are with the slab held still, so by the reduced mass the stretch of a bond to one of its atoms is too low, by up to about half where that atom is much the lighter. Reactants and products are each at their lowest found, and apart, from runs that aren't among those timed here. Free molecules and solids were relaxed in rev-vdW-DF2 too, in cells and meshes of their own, and each method has one cutoff for them and the slab. Atoms count as bonded within 1.22 times the sum of their covalent radii plus 0.1 Å, and hollows of different stacking aren't told apart.", "search": "The learned potential PET-MAD began 18 scans and 40 guesses with the bonds half made, and refined the lowest, which it also tried at 24 other places. Another learned potential climbed from 32 copies of the lowest tops. DFT tried 3 of the lowest paths, and a lower one may exist. Moves between sites and conformers are taken to be faster than the step. One calculator jumped between all these structures, which is the likely cause of any warning on its trajectory's energy.", "known_errors": ["Against 15 barriers of small molecules on Ru, Rh, Ir and NiAl, derived from measurements (three are those of functionals that match molecular beams, one of them RPBE), the mean absolute error was 0.41 eV (46% of the mean size) in rev-vdW-DF2, 0.50 (55%) in r²SCAN+rVV10, 0.35 (39%) in optB88-vdW and 0.16 (18%) in RPBE. On average rev-vdW-DF2 put the 7 from the gas 0.56 eV (77%) too low, the 5 splittings on the surface 0.29 eV (31%) too low and the 3 recombinations 0.28 eV (22%) too high. In rev-vdW-DF2, 29 differences between them of over 0.2 eV (0.87 on average) were 58% off, and 86% had the right sign. So rev-vdW-DF2 missed our pass mark (0.2 eV and 25%, with differences under 50% off and 85% right in sign). RPBE met it. Trends between faces are barely tested. No measured case had a halogen, a precursor or a large ligand, or was on Mo or a silicide.", "A random 162 steps were searched again on PET-MAD alone, about three times as hard and from another seed. In rev-vdW-DF2 its top was over 0.1 eV lower (about 14% of a typical barrier) in 24, and that much higher in 11. Only 10 of the lower ones were converged saddles that lead to the products, and those were at most 0.5 eV lower.", "As a test of the program alone, VASP made r²SCAN+rVV10 single points on the same structures for 1099 steps of smaller fragments without spin. Its barriers differed from our DFT code's by a mean 0.004 eV (0.6% of their mean size), and by at most 0.03."], "outcome": "The top is a saddle that was converged on DFT's forces, with a negative curvature along its mode. DFT relaxations from its two sides gave the structures before and after it. Those could stop at 0.05 eV/Å, so either may be a shelf and no true minimum.", "top_above_the_reactants_eV": {"rev-vdW-DF2": 0.62, "r²SCAN+rVV10": 0.53, "optB88-vdW": 0.75, "RPBE": 0.87, "range": "0.34 eV, 49% of their mean size (0.22 eV without RPBE)"}, "top_above_the_free_molecule_eV": {"rev-vdW-DF2": 0.01, "r²SCAN+rVV10": -0.12, "optB88-vdW": 0.09, "RPBE": 0.75, "range": "0.87 eV, 359% of their mean size (0.21 eV without RPBE)", "signs": "differ"}, "reaction_energy_eV": {"rev-vdW-DF2": -0.47, "r²SCAN+rVV10": -0.69, "optB88-vdW": -0.29, "RPBE": -0.09, "range": "0.60 eV, 156% of their mean size (0.40 eV without RPBE)", "signs": "agree"}, "rates": {"about": "By transition-state theory, at kT/h over the highest in free energy of the top and the two sides, with no tunnelling, diffusion or count of equivalent paths. Where two fragments meet, a constant is per site, and is to be multiplied by both coverages. The adsorbate's atoms vibrate harmonically on a rigid slab, with imaginary modes and those under 50 cm⁻¹ raised to that, which understates the entropy of what is loosely bound.", "°C": [200, 300, 400], "forward": {"rev-vdW-DF2_zero_point_change_to_the_top_eV": -0.15, "rev-vdW-DF2_prefactor_over_the_top_at_300_°C_per_s": "3.2e+11", "log10_rate_constant_per_s": {"rev-vdW-DF2": [6.4, 7.3, 8.0], "r²SCAN+rVV10": [7.5, 8.2, 8.7], "optB88-vdW": [5.1, 6.3, 7.1], "RPBE": [3.8, 5.2, 6.1], "range": [3.7, 3.0, 2.6], "range_without_RPBE": [2.4, 1.9, 1.6]}}, "backward": {"rev-vdW-DF2_zero_point_change_to_the_top_eV": 0.05, "rev-vdW-DF2_prefactor_over_the_top_at_300_°C_per_s": "2.1e+13", "log10_rate_constant_per_s": {"rev-vdW-DF2": [1.1, 3.3, 4.8], "r²SCAN+rVV10": [-0.3, 2.1, 3.8], "optB88-vdW": [1.6, 3.7, 5.2], "RPBE": [2.5, 4.4, 5.8], "range": [2.8, 2.3, 2.0], "range_without_RPBE": [1.9, 1.6, 1.4]}}, "from_the_gas": {"about": "Of an ideal gas that is trapped at every collision, and then either leaves or takes this step, on 15 sites a nm².", "collisions_per_site_and_s_at_10_Pa": [14000.0, 13000.0, 12000.0], "log10_chance_per_collision": {"rev-vdW-DF2": [-3.4, -3.5, -3.5], "r²SCAN+rVV10": [-2.1, -2.3, -2.5], "optB88-vdW": [-4.3, -4.2, -4.1], "RPBE": [-11.3, -10.0, -9.0], "range": [9.2, 7.7, 6.5], "range_without_RPBE": [2.2, 1.9, 1.6]}}}, "in_rev-vdW-DF2": {"apart": {"CH3OH*": "O to 1 Al", "CH2OH*": "C to 1 Al and 2 Co; H to 1 Co; O to 1 Al", "H*": "H to 2 Co"}, "along_the_path": {"before": {"eV_against_the_top_on_the_structures_mesh": -0.65, "parting_C1–H3_Å": 1.1, "bonded": "O to 1 Al"}, "top": {"eV_against_the_top_on_the_structures_mesh": 0.0, "parting_C1–H3_Å": 1.46, "bonded": "C to 1 Co; H to 1 Co; O to 1 Al"}, "after": {"eV_against_the_top_on_the_structures_mesh": -0.75, "parting_C1–H3_Å": 2.38, "bonded": "C to 1 Co; H to 1 Al and 2 Co; O to 1 Al"}}, "at_the_top": {"bonds_to_the_slab_Å": {"C1–Co(s)": [2.14], "H3–Co(s)": [1.53], "O5–Al(s)": [2.07]}, "own_bonds_Å": {"C1–H2": 1.1, "C1–H4": 1.09, "C1–O5": 1.47, "O5–H6": 0.98}, "bader_charge_e": -0.34, "bader_charges_e": {"C1": 0.23, "H2": 0.04, "H3": -0.07, "H4": 0.07, "O5": -1.17, "H6": 0.56}, "work_function_eV": {"clean": 5.0, "with_it": 4.29}, "d_band_centre_of_the_bonded_atoms_when_clean_eV": -0.72, "largest_move_of_a_slab_atom_Å": 0.17, "wavenumbers_cm-1": "885i 111 156 169 263 408 472 495 732 857 1069 1200 1283 1395 1873 2956 3059 3480", "structure_Å": "C1 0.00 0.00 2.04; H2 0.44 0.60 2.85; H3 0.58 1.01 1.16; H4 -1.06 -0.14 2.27; O5 0.62 -1.33 2.08; H6 1.57 -1.25 2.32; Co(s) -0.21 0.46 -0.04; Al(s) 0.62 -1.92 0.09"}}, "notes": ["No barrier was sought between the gas and its adsorbed state."], "run_times": ["a search for a fragment's poses with the learned potential PET-MAD (70 atoms): 246 s on 16 vCPUs (AMD EPYC).", "a search for a step's saddles with the learned potential PET-MAD (70 atoms): 1,390 s on 16 vCPUs (AMD EPYC).", "rev-vdW-DF2 search for a saddle and its ends in our DFT code, with the learned potential PET-MAD choosing the steps (70 atoms): 686 s on 16 vCPUs (AMD EPYC).", "rev-vdW-DF2 relaxation of a slab in our DFT code (64 atoms): 17 s on 16 vCPUs (AMD EPYC).", "rev-vdW-DF2 single point on a slab in our DFT code, with a search for lower electronic states, 3 runs (64 to 70 atoms): 11 to 422 s each on 16 vCPUs (AMD EPYC).", "r²SCAN+rVV10 single point on a slab in our DFT code, with a search for lower electronic states, 2 runs (64 to 70 atoms): 62 to 122 s each on 16 vCPUs (AMD EPYC).", "optB88-vdW single point on a slab in our DFT code, with a search for lower electronic states, 2 runs (64 to 70 atoms): 23 to 53 s each on 16 vCPUs (AMD EPYC).", "RPBE single point on a slab in our DFT code, with a search for lower electronic states, 2 runs (64 to 70 atoms): 15 to 34 s each on 16 vCPUs (AMD EPYC).", "searches for saddles and their ends with a learned potential, and not DFT (70 atoms): 26 s on one shared H100.", "rev-vdW-DF2 force constants of an adsorbate by finite differences in our DFT code (70 atoms): 458 s on 16 vCPUs (AMD EPYC)."]}